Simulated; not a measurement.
{"formula": "MgSc2Hf3N6", "space_group": "C2/m", "property": "relaxed structure and formation energy", "method": {"name": "r²SCAN", "program": "dft", "known_error": "On compounds other than oxides and halides in our tests, it missed measured formation enthalpies by 0.06 eV per atom and volumes by 1.6% on average. Its competing phases and elements may have used any of our builds. Put on one zero, their energies agreed within 0.13 meV per atom in nine of ten, but about one magnetic run in fifty ended in another state."}, "notes": ["A learned potential took the relaxation's first steps, and DFT finished it. No distortion of lower symmetry was looked for, except any that an order of spins or orbitals brings, so the crystal may be unstable against one.", "The values with spin–orbit coupling rest on a further run, with no atom moved. All the others leave it out.", "The hull is built from a list of measured and predicted phases of these elements, in the same method. Most of those were relaxed by a learned potential and then loosely by DFT, which in a few left the potential's cell as it was.", "In our tests the cohesive energies of 22 transition metals missed by 0.4 eV per atom on average, and a compound carries its elements' errors in proportion.", "The states at the Fermi level are averaged over about 0.1 eV.", "A label such as Hf1 counts that element's sites, in the structure's order.", "Our list of phases has no other structure of this formula, so none was compared."], "structure": {"cell": {"a": 13.857, "b": 3.18, "c": 6.359, "beta": 103.22}, "sites": [["Mg", "2a", 0, 0, 0], ["Sc", "4i", 0.3341, 0, 0.6682], ["Hf", "2c", 0, 0, 0.5], ["Hf", "4i", 0.3349, 0, 0.1659], ["N", "4i", 0.1652, 0, 0.5862], ["N", "4i", 0.168, 0, 0.08], ["N", "4i", 0.4985, 0, 0.2543]], "relaxed_in": "r²SCAN", "before_relaxation": {"source": "a calculated one from the Alexandria database", "space_group": "C2/m", "cell": {"a": 13.912, "b": 3.194, "c": 6.381, "beta": 103.24}, "sites": [["Mg", "2a", 0, 0, 0], ["Sc", "4i", 0.3341, 0, 0.6682], ["Hf", "2c", 0, 0, 0.5], ["Hf", "4i", 0.3348, 0, 0.1658], ["N", "4i", 0.1651, 0, 0.5865], ["N", "4i", 0.1682, 0, 0.0796], ["N", "4i", 0.4985, 0, 0.2546]]}}, "values": {"formation_energy_eV_per_atom": -1.959, "energy_above_hull_meV_per_atom": 12, "cohesive_energy_eV_per_atom": 6.76, "band_gap_eV": 0.0, "states_at_fermi_level_per_eV_per_atom": 0.18, "unenhanced_sommerfeld_coefficient_mJ_per_K2_per_mol_of_atoms": 0.43, "density_g_per_cm3": 8.93, "volume_Å3_per_atom": 11.37, "magnetic_order": "none", "formation_energy_with_spin_orbit_eV_per_atom": -1.958, "band_gap_with_spin_orbit_eV": 0.0, "states_at_fermi_level_with_spin_orbit_per_eV_per_atom": 0.18, "dimensions_of_bonding": 3, "is_polar": false, "nearest_neighbours_Å": {"Hf–N": 2.21, "Sc–N": 2.26, "Mg–N": 2.27}, "neighbours": {"Mg": "6 N at 2.27 Å [MgN₆ octahedron]", "Sc": "6 N (3 at 2.26, 2 at 2.27 and 1 at 2.28 Å), 6 Hf (1 at 3.16, 2 at 3.18 and 3 at 3.20 Å), 2 Mg at 3.17 Å and 4 Sc (2 at 3.18 and 2 at 3.20 Å) [ScN₆ octahedron]", "Hf1 and Hf2": "6 N at 2.21 to 2.25 Å, 6 Hf at 3.17 to 3.20 Å, 4 Sc at 3.16 to 3.20 Å and 2 Mg at 3.16 to 3.18 Å [HfN₆ octahedron]", "N1": "3 Hf (1 at 2.23 and 2 at 2.24 Å) and 3 Sc (2 at 2.27 and 1 at 2.28 Å)", "N2": "3 Hf (2 at 2.22 and 1 at 2.25 Å), 2 Sc at 2.26 Å and 1 Mg at 2.27 Å", "N3": "3 Hf (1 at 2.21 and 2 at 2.23 Å), 1 Sc at 2.26 Å and 2 Mg at 2.27 Å"}, "shortest_distances_of_other_pairs_Å": {"Mg–Mg": 3.18}, "lowest_mixture_of_other_formulas": [{"formula": "Sc5Hf3N8", "space_group": "R-3m", "share_of_atoms": 0.533, "formation_energy_eV_per_atom": -2.153, "structure_is_from": "Alexandria"}, {"formula": "MgHf3N4", "space_group": "Pm-3m", "share_of_atoms": 0.267, "formation_energy_eV_per_atom": -1.826, "structure_is_from": "Alexandria"}, {"formula": "MgHfN2", "space_group": "I4_1/amd", "share_of_atoms": 0.2, "formation_energy_eV_per_atom": -1.68, "structure_is_by_analogy": true}], "energy_above_that_mixture_meV_per_atom": 12}, "notes_on_the_results": {"notes": ["Through its 6 N, Mg shares edges with 2 Mg, 4 Sc and 6 Hf, and corners with 6 Hf. Through its 6 N, Sc shares edges with 2 Mg, 4 Sc and 6 Hf, and corners with 6 Hf. Through its 6 N, Hf1 shares edges with 2 Mg, 4 Sc and 6 Hf, and corners with 4 Mg and 2 Sc. Through its 6 N, Hf2 shares edges with 2 Mg, 4 Sc and 6 Hf, and corners with 1 Mg and 5 Sc.", "The formation energy is relative to hcp Mg, hcp Sc (ferromagnetic in r²SCAN, unlike the real metal; the moments lower that metal by about 40 meV per Sc atom), hcp Hf and N₂ molecules.", "No lower state came from starting with parallel spins."]}, "run_times": {"relaxation_and_ground_state": ["The learned potential PET-MAD, first guess at the structure, which DFT may not use (12 atoms): 13 s on 4 vCPUs (AMD EPYC).", "r²SCAN single point, 2 runs (12 atoms): 15 s (270 k-points, light settings) and 16 s (80 k-points, spin-polarised) on 4 vCPUs (AMD EPYC).", "r²SCAN single point, 3 runs (12 atoms): from 7 s (270 k-points, spin-polarised, light settings) to 13 s (756 k-points) on 16 vCPUs (AMD EPYC), summing to 30 s.", "r²SCAN relaxation (12 atoms, 288 k-points, 5 steps): 12 s on 16 vCPUs (AMD EPYC).", "r²SCAN single point with band energies (12 atoms, 288 k-points, bands at 477 k-points): 14 s on 16 vCPUs (AMD EPYC).", "r²SCAN single point with density of states (12 atoms, 162 k-points, 1,296-point k-mesh for the density of states): 10 s on 16 vCPUs (AMD EPYC).", "r²SCAN+SOC single point with density of states (12 atoms, 162 k-points, 1,296-point k-mesh for the density of states): 43 s on 16 vCPUs (AMD EPYC).", "Together these used 32 vCPU-minutes."]}}